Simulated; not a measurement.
{"formula": "MgGa2Bi", "space_group": "P4/mmm", "property": "Bader charges", "method": {"name": "r²SCAN, with Bader's analysis of the density", "program": "our DFT code", "known_error": "In our tests on over 100 crystals, our DFT code's and VASP's mean charges of an element differed by 0.01 e in the median, and by about 0.3 e at most, in perchlorates, where our DFT code's match a calculation with all the electrons."}, "notes": ["A Bader charge is not an oxidation state: in a salt it's usually smaller, and in an alloy it also counts how the atoms share the space.", "Our own script averages the atoms' charges, and gives any maximum of the density on a bond between two like atoms of a non-metal or metalloid to those atoms.", "Electrons between the atoms, as in an electride, count as an atom's unless the density has a maximum there.", "The values leave out spin–orbit coupling."], "values": {"mean_charges_e": {"Mg": 1.51, "Ga": -0.23, "Bi": -1.06}, "mean_basin_volumes_Å3": {"Mg": 7.7, "Ga": 23.5, "Bi": 36.3}}, "structure": {"cell": {"a": 4.279, "c": 4.966}, "sites": [["Mg", "1a", 0, 0, 0], ["Ga", "2e", 0, 0.5, 0.5], ["Bi", "1c", 0.5, 0.5, 0]], "relaxed_in": "r²SCAN", "starting_structure": "a calculated one from the Alexandria database"}, "ground_state": {"method": "r²SCAN", "program": "our DFT code", "energy_above_hull_meV_per_atom": 201, "magnetic_order": "none"}, "run_times": {"this_property": ["Our DFT code, r²SCAN single point with Bader charges (4 atoms, 2,178 k-points): 22 s on 4 vCPUs (Intel Xeon)."]}}